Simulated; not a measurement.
{"fragment": "[CH3][N]1[SiH]2[N]([CH3])[C]12[CH3]", "formula": "SiC4H10N2", "face": "Ir(111)", "about": "Part of a network of reactions for the thermal atomic layer deposition of Ir on itself. The slab was cut from the crystal at rev-vdW-DF2's lattice (a = 3.859 Å), and is 11.1 Å thick, with its lowest 67% of atoms held. In rev-vdW-DF2's tests of this slab with Cl, CO and an adatom, a finer k-mesh than the energies' moved an energy of adsorption by up to 0.02 eV (1.0%), a wider cell (where the site was the same) by 0.05 eV (2.3%), and more held layers by 0.06 eV (2.9%), where the percentages are of those energies' mean size.", "method": "Plane-wave PAW DFT. rev-vdW-DF2 made the structures and vibrations, from starts that learned potentials proposed, and r²SCAN+rVV10, optB88-vdW and RPBE are single points on those structures. optB88-vdW is close kin to rev-vdW-DF2, so their agreement shows little, and RPBE has no dispersion, so it binds large fragments too weakly. A star marks what is adsorbed. Each fragment is alone in its cell on a clean face, where a film that grows is crowded and rough. Energies are electronic, with no zero-point energy unless they say so. The slab is Ir96, with its lowest 64 atoms held, in a cell of 1.03 nm² by 30 Å, with a dipole correction. Its k-mesh is 2×2 shifted for structures and 3×3 shifted for energies, which are extrapolated from a Gaussian smearing of 0.2 eV. Each energy had a search for lower electronic states. rev-vdW-DF2's also tested for a magnet, and the other methods have spin only where it found one. Free molecules and solids were relaxed in rev-vdW-DF2 too, in cells and meshes of their own, and each method has one cutoff for them and the slab. Atoms count as bonded within 1.22 times the sum of their covalent radii plus 0.1 Å, and hollows of different stacking aren't told apart. Wavenumbers are with the slab held still, so by the reduced mass the stretch of a bond to one of its atoms is too low, by up to about half where that atom is much the lighter.", "search": "The learned potential PET-MAD relaxed 112 starts, which were made by bringing the free molecule down onto the face, and as that could put its centre on the slab, 72 more that were docked. It then tried 96 changes to the lowest. Another learned potential relaxed 144 more starts. DFT relaxed 6 of the proposed structures.", "known_errors": ["Against 9 binding energies of H, O and small molecules on Ru, Rh and Ir, derived from measurements, the mean absolute error was 0.33 eV (29% of the mean size) in rev-vdW-DF2, 0.49 (43%) in r²SCAN+rVV10, 0.33 (29%) in optB88-vdW and 0.29 (25%) in RPBE. In rev-vdW-DF2, all of them were too strong. RPBE's error is mostly that of NH₃ and two alkanes, which it binds too weakly or not at all. In rev-vdW-DF2, 7 differences between them of over 0.2 eV (0.61 on average) were 25% off, and 100% had the right sign. So rev-vdW-DF2 missed our pass mark (0.2 eV and 25%, with differences under 50% off and 85% right in sign). Trends between faces are barely tested. No measured case had a halogen, a precursor or a large ligand, or was on Mo or a compound.", "A random 75 early fragments were searched again, about three times as hard and from another seed. In rev-vdW-DF2 that found a state over 0.1 eV lower (3% of a mean formation energy) in 6 of them, by at most 0.8 eV. The larger ones among them had had about 50 to 65 starts on PET-MAD, where later ones have 112."], "first_starts_that_became_something_else_on_PET-MAD": {"[CH3][N]1[Si]2[N]([CH3])[C]12[CH3]* + H*": 82}, "adsorption_energy_eV": {"reaction": "[CH3][N]1[SiH]2[N]([CH3])[C]12[CH3](g) → [CH3][N]1[SiH]2[N]([CH3])[C]12[CH3]*", "rev-vdW-DF2": -3.98, "r²SCAN+rVV10": -4.61, "optB88-vdW": -3.91, "RPBE": -2.0, "range": "2.61 eV, 72% of their mean size (0.70 eV without RPBE)", "signs": "agree"}, "formation_energy_eV": {"reaction": "4 CH4(g) + 2 NH3(g) + SiH4(g) → [CH3][N]1[SiH]2[N]([CH3])[C]12[CH3]* + 8 H2(g)", "rev-vdW-DF2": 1.39, "r²SCAN+rVV10": 1.6, "optB88-vdW": 1.4, "RPBE": 4.29, "range": "2.90 eV, 134% of their mean size (0.21 eV without RPBE)", "signs": "agree"}, "desorption": {"about": "Whole, by detailed balance with an ideal gas, assuming that every collision sticks with no barrier, on 15 sites a nm². It may react sooner. The adsorbate's atoms vibrate harmonically on a rigid slab, with imaginary modes and those under 50 cm⁻¹ raised to that, which understates the entropy of what is loosely bound.", "°C": [200, 300, 400], "rev-vdW-DF2_zero_point_change_on_adsorbing_eV": 0.03, "free_energy_of_adsorption_at_10_Pa_eV": {"rev-vdW-DF2": [-2.29, -1.94, -1.59], "r²SCAN+rVV10": [-2.93, -2.57, -2.22], "optB88-vdW": [-2.23, -1.87, -1.52], "RPBE": [-0.32, 0.04, 0.39]}, "log10_rate_constant_per_s": {"rev-vdW-DF2": [-20.6, -13.2, -8.1], "r²SCAN+rVV10": [-27.3, -18.8, -12.9], "optB88-vdW": [-19.8, -12.6, -7.6], "RPBE": [0.5, 4.2, 6.7], "range": [27.8, 23.0, 19.6], "range_without_RPBE": [7.5, 6.2, 5.3]}}, "in_rev-vdW-DF2": {"bonded": "Si to 1 Ir; N to 1 Ir; C to 1 Ir", "bonds_to_the_slab_Å": {"Si6–Ir(s)": [2.3], "N8–Ir(s)": [2.11], "C13–Ir(s)": [2.2]}, "own_bonds_Å": {"C1–H3": 1.15, "C1–N5": 1.42, "N5–Si6": 1.79, "Si6–H7": 1.49, "Si6–N8": 1.85, "N8–C9": 1.47, "N5–C13": 1.45, "Si6–C13": 2.33, "N8–C13": 1.54, "C13–C14": 1.52}, "bader_charge_e": 0.63, "bader_charges_e": {"C1": 0.37, "N5": -1.33, "Si6": 2.48, "N8": -1.21, "C9": 0.31, "C13": 0.44, "C14": 0.02}, "work_function_eV": {"clean": 5.75, "with_it": 4.46}, "d_band_centre_of_the_bonded_atoms_when_clean_eV": -2.13, "largest_move_of_a_slab_atom_Å": 0.16, "wavenumbers_cm-1": "74 103 108 155 211 227 236 260 267 275 296 319 375 385 397 449 604 615 638 685 687 723 813 997 1024 1029 1064 1086 1121 1138 1178 1206 1337 1341 1344 1385 1397 1412 1420 1430 1438 2138 2327 2903 2920 2961 2971 2993 3012 3019 3026", "poses_and_their_eV_above_it_on_the_structures_mesh": [["Si to 1 Ir", -0.01], ["Si to 1 Ir; N to 1 Ir; C to 1 Ir", 0.0], ["N to 1 Ir (×2); Si to 2 Ir; C to 1 Ir", 0.06]], "structure_Å": "C1 0.00 0.00 3.11; H2 -1.02 -0.24 3.44; H3 0.14 -0.55 2.12; H4 0.74 -0.42 3.80; N5 0.20 1.40 2.95; Si6 1.58 2.28 2.23; H7 2.60 2.68 3.24; N8 0.17 3.47 2.12; C9 0.00 4.55 3.11; H10 -0.95 5.09 2.94; H11 0.02 4.14 4.13; H12 0.82 5.26 2.98; C13 -0.75 2.24 2.26; C14 -2.04 2.46 3.01; H15 -1.84 2.69 4.07; H16 -2.67 1.56 2.95; H17 -2.63 3.29 2.56; Ir(s) 1.80 1.60 0.05; Ir(s) 0.32 4.01 0.08; Ir(s) -1.04 1.66 0.15"}, "doubts": ["Some of these results are doubtful; see the notes after them."], "notes_on_the_results": {"doubts": ["It has a pose 0.17 eV lower in rev-vdW-DF2 that counts as broken, though its Si–C distance is only 2.44 Å, so its energy depends on where a bond is taken to end.", "In DFT 3 of its 6 starts didn't stay whole, and the lowest of those became cyclo[C(CH3)N(CH3)SiHN(CH3)]*, so this minimum may be a high and short-lived one, whose energy is no guide to how strongly the face binds it."]}, "run_times": ["a search for a fragment's poses with the learned potential PET-MAD (113 atoms): 2,864 s on 16 vCPUs (Intel Xeon).", "relaxations with a learned potential, and not DFT (113 atoms): 28 s on one shared H100.", "rev-vdW-DF2 relaxation of a slab, 7 runs (96 to 113 atoms): 58 to 2,215 s each on 16 vCPUs (AMD EPYC, Intel Xeon).", "rev-vdW-DF2 single point on a slab, with a search for lower electronic states, 4 runs (96 to 113 atoms): 37 to 496 s each on 16 vCPUs (AMD EPYC).", "r²SCAN+rVV10 single point on a slab, with a search for lower electronic states, 2 runs (96 to 113 atoms): 276 to 284 s each on 16 vCPUs (AMD EPYC).", "optB88-vdW single point on a slab, with a search for lower electronic states, 2 runs (96 to 113 atoms): 70 to 94 s each on 16 vCPUs (AMD EPYC).", "RPBE single point on a slab, with a search for lower electronic states, 2 runs (96 to 113 atoms): 52 to 91 s each on 16 vCPUs (AMD EPYC, Intel Xeon).", "rev-vdW-DF2 force constants of an adsorbate by finite differences in the DFT code, 3 runs (113 atoms): 751 to 1,211 s each on 16 vCPUs (AMD EPYC)."]}